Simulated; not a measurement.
{"series": "A free film of a compound in the phase polar orthorhombic (Pca2₁) with (101) faces, 8 layers of cations thick, at its crystal's own lattice, with 1 × (OH⁻ added on the polarisation's positive face and H⁺ added on its negative one) in the cell", "what_changes": "the compound", "about": "These values are gathered from the members' own records, and the series may have further members that aren't given here. A pair of members is compared in the methods that have both. The methods disagree on it if two put it in opposite orders, each by more than any stated margin, and it's otherwise too close to tell if one is within that margin. Signs are counted likewise. A percentage is null where the mean size is within the margin. Agreement between methods doesn't show that they're right.", "quantities": [{"quantity": "the mean surface energy of its two faces, against free H2O at 0 K, in J/m²", "methods_and_checks": ["Single points, in VASP unless another code is named, on r²SCAN+rVV10 structures that the learned potential PET-MAD searched, at 0 K with static nuclei. One-shot HSE06 is HSE06's energy and levels on r²SCAN+rVV10's orbitals, without self-consistency. It hasn't been checked against measurements. A search with twice the effort, from another seed, found a lower form, by over 0.02 J/m², in 3 of 34 films with an ending or moved ions that keep their phase. The largest gain was 0.09 J/m², or 8% of their mean surface energy. The records give the forms so found, but a film with no such start may have missed as much."], "members": [{"member": "HfO2", "note": "The bare film that its change counts from is only metastable, 0.27 J/m² over one that has left the phase, in r²SCAN+rVV10.", "r²SCAN+rVV10": 1.552, "r²SCAN": 1.335, "PBEsol": 1.249, "LDA": 1.411, "one-shot HSE06": 1.252, "HSE06": 1.247}, {"member": "ZrO2", "note": "The bare film that its change counts from is only metastable, 0.24 J/m² over one that has left the phase, in r²SCAN+rVV10.", "r²SCAN+rVV10": 1.398, "r²SCAN": 1.201, "PBEsol": 1.144, "LDA": 1.307, "one-shot HSE06": 1.155, "HSE06": 1.154}, {"member": "Hf0.5Zr0.5O2", "note": "The bare film that its change counts from is only metastable, 0.21 J/m² over one that has left the phase, in r²SCAN+rVV10.", "r²SCAN+rVV10": 1.465, "r²SCAN": 1.259, "PBEsol": 1.192, "LDA": 1.356, "one-shot HSE06": 1.198, "HSE06": 1.194}], "agreement": {"margin": 0.02, "all methods": {"on_each_member's_sign": {"agree": 3, "disagree": 0}, "on_each_pair's_order": {"agree": 3, "disagree": 0}}, "r²SCAN against r²SCAN+rVV10": {"on_each_member's_sign": {"agree": 3, "disagree": 0}, "on_each_pair's_order": {"agree": 3, "disagree": 0}, "mean_difference": -0.207, "mean_absolute_difference_as_percent_of_the_mean_size": 14.0, "mean_absolute_difference_in_changes_between_members_as_percent_of_their_mean_size": 13.0}, "PBEsol against r²SCAN+rVV10": {"on_each_member's_sign": {"agree": 3, "disagree": 0}, "on_each_pair's_order": {"agree": 3, "disagree": 0}, "mean_difference": -0.277, "mean_absolute_difference_as_percent_of_the_mean_size": 18.8, "mean_absolute_difference_in_changes_between_members_as_percent_of_their_mean_size": 31.8}, "LDA against r²SCAN+rVV10": {"on_each_member's_sign": {"agree": 3, "disagree": 0}, "on_each_pair's_order": {"agree": 3, "disagree": 0}, "mean_difference": -0.114, "mean_absolute_difference_as_percent_of_the_mean_size": 7.7, "mean_absolute_difference_in_changes_between_members_as_percent_of_their_mean_size": 32.5}, "one-shot HSE06 against r²SCAN+rVV10": {"on_each_member's_sign": {"agree": 3, "disagree": 0}, "on_each_pair's_order": {"agree": 3, "disagree": 0}, "mean_difference": -0.27, "mean_absolute_difference_as_percent_of_the_mean_size": 18.3, "mean_absolute_difference_in_changes_between_members_as_percent_of_their_mean_size": 37.0}, "HSE06 against r²SCAN+rVV10": {"on_each_member's_sign": {"agree": 3, "disagree": 0}, "on_each_pair's_order": {"agree": 3, "disagree": 0}, "mean_difference": -0.273, "mean_absolute_difference_as_percent_of_the_mean_size": 18.6, "mean_absolute_difference_in_changes_between_members_as_percent_of_their_mean_size": 39.6}}}, {"quantity": "the film's energy over the compound's usual crystal, against free H2O at 0 K, in meV per cation", "methods_and_checks": ["Single points, in VASP unless another code is named, on r²SCAN+rVV10 structures that the learned potential PET-MAD searched, at 0 K with static nuclei. One-shot HSE06 is HSE06's energy and levels on r²SCAN+rVV10's orbitals, without self-consistency. It hasn't been checked against measurements. A search with twice the effort, from another seed, found a lower form, by over 0.02 J/m², in 3 of 34 films with an ending or moved ions that keep their phase. The largest gain was 0.09 J/m², or 8% of their mean surface energy. The records give the forms so found, but a film with no such start may have missed as much."], "members": [{"member": "HfO2", "note": "The bare film that its change counts from is only metastable, 0.27 J/m² over one that has left the phase, in r²SCAN+rVV10.", "r²SCAN+rVV10": 485.4, "r²SCAN": 440.9, "PBEsol": 414.6, "LDA": 449.2, "one-shot HSE06": 427.3, "HSE06": 426.7}, {"member": "ZrO2", "note": "The bare film that its change counts from is only metastable, 0.24 J/m² over one that has left the phase, in r²SCAN+rVV10.", "r²SCAN+rVV10": 439.1, "r²SCAN": 397.3, "PBEsol": 383.1, "LDA": 418.2, "one-shot HSE06": 396.5, "HSE06": 396.5}, {"member": "Hf0.5Zr0.5O2", "note": "The bare film that its change counts from is only metastable, 0.21 J/m² over one that has left the phase, in r²SCAN+rVV10.", "r²SCAN+rVV10": 459.3, "r²SCAN": 416.0, "PBEsol": 397.4, "LDA": 432.5, "one-shot HSE06": 410.1, "HSE06": 409.3}], "agreement": {"margin": 3.0, "all methods": {"on_each_member's_sign": {"agree": 3, "disagree": 0}, "on_each_pair's_order": {"agree": 3, "disagree": 0}}, "r²SCAN against r²SCAN+rVV10": {"on_each_member's_sign": {"agree": 3, "disagree": 0}, "on_each_pair's_order": {"agree": 3, "disagree": 0}, "mean_difference": -43.2, "mean_absolute_difference_as_percent_of_the_mean_size": 9.4, "mean_absolute_difference_in_changes_between_members_as_percent_of_their_mean_size": 5.8}, "PBEsol against r²SCAN+rVV10": {"on_each_member's_sign": {"agree": 3, "disagree": 0}, "on_each_pair's_order": {"agree": 3, "disagree": 0}, "mean_difference": -62.9, "mean_absolute_difference_as_percent_of_the_mean_size": 13.6, "mean_absolute_difference_in_changes_between_members_as_percent_of_their_mean_size": 32.0}, "LDA against r²SCAN+rVV10": {"on_each_member's_sign": {"agree": 3, "disagree": 0}, "on_each_pair's_order": {"agree": 3, "disagree": 0}, "mean_difference": -28.0, "mean_absolute_difference_as_percent_of_the_mean_size": 6.1, "mean_absolute_difference_in_changes_between_members_as_percent_of_their_mean_size": 33.0}, "one-shot HSE06 against r²SCAN+rVV10": {"on_each_member's_sign": {"agree": 3, "disagree": 0}, "on_each_pair's_order": {"agree": 3, "disagree": 0}, "mean_difference": -50.0, "mean_absolute_difference_as_percent_of_the_mean_size": 10.8, "mean_absolute_difference_in_changes_between_members_as_percent_of_their_mean_size": 33.5}, "HSE06 against r²SCAN+rVV10": {"on_each_member's_sign": {"agree": 3, "disagree": 0}, "on_each_pair's_order": {"agree": 3, "disagree": 0}, "mean_difference": -50.4, "mean_absolute_difference_as_percent_of_the_mean_size": 10.9, "mean_absolute_difference_in_changes_between_members_as_percent_of_their_mean_size": 34.8}}}, {"quantity": "the film's gap, in eV", "methods_and_checks": ["Single points, in VASP unless another code is named, on r²SCAN+rVV10 structures that the learned potential PET-MAD searched, at 0 K with static nuclei. One-shot HSE06 is HSE06's energy and levels on r²SCAN+rVV10's orbitals, without self-consistency. The crystals' ionisation energies in HSE06, one-shot or self-consistent, against 9 from photoemission on oxides and GaN: 7% off on average (our mark is 10%), and 3 are too large in size; the changes between them are 71% off (mark 50%), and 24 of 27 go the right way. This missed our marks. A search with twice the effort, from another seed, found a lower form, by over 0.02 J/m², in 3 of 34 films with an ending or moved ions that keep their phase. The largest gain was 0.09 J/m², or 8% of their mean surface energy. The records give the forms so found, but a film with no such start may have missed as much. With hydrogen on the faces, the levels depend on which of several nearly tied arrangements is lowest. In 33 of our first 94 watered films with several forms, those within 0.1 eV of each other differed by over 0.5 eV in the vacuum's step, and by up to 1.9 eV, or 30% of an ionisation energy. One-shot gaps are wider than self-consistent ones by 10% in TiO2, 32% in CeO2, and within 5% of them in our other compounds that had both."], "members": [{"member": "HfO2", "note": "The bare film that its change counts from is only metastable, 0.27 J/m² over one that has left the phase, in r²SCAN+rVV10.", "r²SCAN+rVV10": 4.43, "one-shot HSE06": 5.44, "HSE06": 5.29}, {"member": "ZrO2", "note": "The bare film that its change counts from is only metastable, 0.24 J/m² over one that has left the phase, in r²SCAN+rVV10.", "r²SCAN+rVV10": 4.11, "one-shot HSE06": 5.3, "HSE06": 5.17}, {"member": "Hf0.5Zr0.5O2", "note": "The bare film that its change counts from is only metastable, 0.21 J/m² over one that has left the phase, in r²SCAN+rVV10.", "r²SCAN+rVV10": 4.38, "one-shot HSE06": 5.53, "HSE06": 5.34}], "agreement": {"margin": 0.05, "all methods": {"on_each_member's_sign": {"agree": 3, "disagree": 0}, "on_each_pair's_order": {"agree": 2, "disagree": 0, "too_close_to_tell": 1}}, "one-shot HSE06 against r²SCAN+rVV10": {"on_each_member's_sign": {"agree": 3, "disagree": 0}, "on_each_pair's_order": {"agree": 2, "disagree": 0, "too_close_to_tell": 1}, "mean_difference": 1.12, "mean_absolute_difference_as_percent_of_the_mean_size": 25.9, "mean_absolute_difference_in_changes_between_members_as_percent_of_their_mean_size": 56.2}, "HSE06 against r²SCAN+rVV10": {"on_each_member's_sign": {"agree": 3, "disagree": 0}, "on_each_pair's_order": {"agree": 2, "disagree": 0, "too_close_to_tell": 1}, "mean_difference": 0.96, "mean_absolute_difference_as_percent_of_the_mean_size": 22.3, "mean_absolute_difference_in_changes_between_members_as_percent_of_their_mean_size": 62.5}}}, {"quantity": "the crystal's ionisation energy through the film's faces, as their mean, in eV", "methods_and_checks": ["Single points, in VASP unless another code is named, on r²SCAN+rVV10 structures that the learned potential PET-MAD searched, at 0 K with static nuclei. One-shot HSE06 is HSE06's energy and levels on r²SCAN+rVV10's orbitals, without self-consistency. The crystals' ionisation energies in HSE06, one-shot or self-consistent, against 9 from photoemission on oxides and GaN: 7% off on average (our mark is 10%), and 3 are too large in size; the changes between them are 71% off (mark 50%), and 24 of 27 go the right way. This missed our marks. A search with twice the effort, from another seed, found a lower form, by over 0.02 J/m², in 3 of 34 films with an ending or moved ions that keep their phase. The largest gain was 0.09 J/m², or 8% of their mean surface energy. The records give the forms so found, but a film with no such start may have missed as much. With hydrogen on the faces, the levels depend on which of several nearly tied arrangements is lowest. In 33 of our first 94 watered films with several forms, those within 0.1 eV of each other differed by over 0.5 eV in the vacuum's step, and by up to 1.9 eV, or 30% of an ionisation energy. One-shot gaps are wider than self-consistent ones by 10% in TiO2, 32% in CeO2, and within 5% of them in our other compounds that had both."], "members": [{"member": "HfO2", "note": "The bare film that its change counts from is only metastable, 0.27 J/m² over one that has left the phase, in r²SCAN+rVV10.", "r²SCAN+rVV10": 6.26, "one-shot HSE06": 7.02, "HSE06": 6.94}, {"member": "ZrO2", "note": "The bare film that its change counts from is only metastable, 0.24 J/m² over one that has left the phase, in r²SCAN+rVV10.", "r²SCAN+rVV10": 6.21, "one-shot HSE06": 6.96, "HSE06": 6.88}, {"member": "Hf0.5Zr0.5O2", "note": "The bare film that its change counts from is only metastable, 0.21 J/m² over one that has left the phase, in r²SCAN+rVV10.", "r²SCAN+rVV10": 6.21, "one-shot HSE06": 6.96, "HSE06": 6.88}], "agreement": {"margin": 0.05, "all methods": {"on_each_member's_sign": {"agree": 3, "disagree": 0}, "on_each_pair's_order": {"agree": 0, "disagree": 0, "too_close_to_tell": 3}}, "one-shot HSE06 against r²SCAN+rVV10": {"on_each_member's_sign": {"agree": 3, "disagree": 0}, "on_each_pair's_order": {"agree": 0, "disagree": 0, "too_close_to_tell": 3}, "mean_difference": 0.753, "mean_absolute_difference_as_percent_of_the_mean_size": 12.1, "mean_absolute_difference_in_changes_between_members_as_percent_of_their_mean_size": null}, "HSE06 against r²SCAN+rVV10": {"on_each_member's_sign": {"agree": 3, "disagree": 0}, "on_each_pair's_order": {"agree": 0, "disagree": 0, "too_close_to_tell": 3}, "mean_difference": 0.673, "mean_absolute_difference_as_percent_of_the_mean_size": 10.8, "mean_absolute_difference_in_changes_between_members_as_percent_of_their_mean_size": null}}}, {"quantity": "the energy of the change from the bare film, against free H2O at 0 K, in eV for each pair of charges", "methods_and_checks": ["Single points, in VASP unless another code is named, on r²SCAN+rVV10 structures that the learned potential PET-MAD searched, at 0 K with static nuclei. One-shot HSE06 is HSE06's energy and levels on r²SCAN+rVV10's orbitals, without self-consistency. It hasn't been checked against measurements. A search with twice the effort, from another seed, found a lower form, by over 0.02 J/m², in 3 of 34 films with an ending or moved ions that keep their phase. The largest gain was 0.09 J/m², or 8% of their mean surface energy. The records give the forms so found, but a film with no such start may have missed as much."], "members": [{"member": "HfO2", "note": "The bare film that its change counts from is only metastable, 0.27 J/m² over one that has left the phase, in r²SCAN+rVV10.", "r²SCAN+rVV10": -3.717, "r²SCAN": -3.466, "PBEsol": -3.276, "LDA": -3.613, "one-shot HSE06": -3.087, "HSE06": -3.07}, {"member": "ZrO2", "note": "The bare film that its change counts from is only metastable, 0.24 J/m² over one that has left the phase, in r²SCAN+rVV10.", "r²SCAN+rVV10": -3.451, "r²SCAN": -3.243, "PBEsol": -2.963, "LDA": -3.314, "one-shot HSE06": -2.894, "HSE06": -2.89}, {"member": "Hf0.5Zr0.5O2", "note": "The bare film that its change counts from is only metastable, 0.21 J/m² over one that has left the phase, in r²SCAN+rVV10.", "r²SCAN+rVV10": -3.41, "r²SCAN": -3.181, "PBEsol": -2.941, "LDA": -3.217, "one-shot HSE06": -2.78, "HSE06": -2.764}], "agreement": {"margin": 0.03, "all methods": {"on_each_member's_sign": {"agree": 3, "disagree": 0}, "on_each_pair's_order": {"agree": 2, "disagree": 0, "too_close_to_tell": 1}}, "r²SCAN against r²SCAN+rVV10": {"on_each_member's_sign": {"agree": 3, "disagree": 0}, "on_each_pair's_order": {"agree": 3, "disagree": 0}, "mean_difference": 0.229, "mean_absolute_difference_as_percent_of_the_mean_size": 6.5, "mean_absolute_difference_in_changes_between_members_as_percent_of_their_mean_size": 14.0}, "PBEsol against r²SCAN+rVV10": {"on_each_member's_sign": {"agree": 3, "disagree": 0}, "on_each_pair's_order": {"agree": 2, "disagree": 0, "too_close_to_tell": 1}, "mean_difference": 0.466, "mean_absolute_difference_as_percent_of_the_mean_size": 13.2, "mean_absolute_difference_in_changes_between_members_as_percent_of_their_mean_size": 15.3}, "LDA against r²SCAN+rVV10": {"on_each_member's_sign": {"agree": 3, "disagree": 0}, "on_each_pair's_order": {"agree": 3, "disagree": 0}, "mean_difference": 0.145, "mean_absolute_difference_as_percent_of_the_mean_size": 4.1, "mean_absolute_difference_in_changes_between_members_as_percent_of_their_mean_size": 29.0}, "one-shot HSE06 against r²SCAN+rVV10": {"on_each_member's_sign": {"agree": 3, "disagree": 0}, "on_each_pair's_order": {"agree": 3, "disagree": 0}, "mean_difference": 0.606, "mean_absolute_difference_as_percent_of_the_mean_size": 17.2, "mean_absolute_difference_in_changes_between_members_as_percent_of_their_mean_size": 23.8}, "HSE06 against r²SCAN+rVV10": {"on_each_member's_sign": {"agree": 3, "disagree": 0}, "on_each_pair's_order": {"agree": 3, "disagree": 0}, "mean_difference": 0.618, "mean_absolute_difference_as_percent_of_the_mean_size": 17.5, "mean_absolute_difference_in_changes_between_members_as_percent_of_their_mean_size": 28.0}}}, {"quantity": "the mean surface stress, in N/m", "methods_and_checks": ["Single points, in VASP unless another code is named, on r²SCAN+rVV10 structures that the learned potential PET-MAD searched, at 0 K with static nuclei. One-shot HSE06 is HSE06's energy and levels on r²SCAN+rVV10's orbitals, without self-consistency. It hasn't been checked against measurements. A search with twice the effort, from another seed, found a lower form, by over 0.02 J/m², in 3 of 34 films with an ending or moved ions that keep their phase. The largest gain was 0.09 J/m², or 8% of their mean surface energy. The records give the forms so found, but a film with no such start may have missed as much."], "members": [{"member": "HfO2", "note": "The bare film that its change counts from is only metastable, 0.27 J/m² over one that has left the phase, in r²SCAN+rVV10.", "r²SCAN+rVV10": 3.05}, {"member": "ZrO2", "note": "The bare film that its change counts from is only metastable, 0.24 J/m² over one that has left the phase, in r²SCAN+rVV10.", "r²SCAN+rVV10": 2.88}, {"member": "Hf0.5Zr0.5O2", "note": "The bare film that its change counts from is only metastable, 0.21 J/m² over one that has left the phase, in r²SCAN+rVV10.", "r²SCAN+rVV10": 3.11}]}, {"quantity": "the vacuum's level beside the polarisation's negative face, over that beside its positive one, in eV", "methods_and_checks": ["Single points, in VASP unless another code is named, on r²SCAN+rVV10 structures that the learned potential PET-MAD searched, at 0 K with static nuclei. One-shot HSE06 is HSE06's energy and levels on r²SCAN+rVV10's orbitals, without self-consistency. It hasn't been checked against measurements. A search with twice the effort, from another seed, found a lower form, by over 0.02 J/m², in 3 of 34 films with an ending or moved ions that keep their phase. The largest gain was 0.09 J/m², or 8% of their mean surface energy. The records give the forms so found, but a film with no such start may have missed as much. With hydrogen on the faces, the levels depend on which of several nearly tied arrangements is lowest. In 33 of our first 94 watered films with several forms, those within 0.1 eV of each other differed by over 0.5 eV in the vacuum's step, and by up to 1.9 eV, or 30% of an ionisation energy."], "members": [{"member": "HfO2", "note": "The bare film that its change counts from is only metastable, 0.27 J/m² over one that has left the phase, in r²SCAN+rVV10.", "r²SCAN+rVV10": -0.19, "r²SCAN": -0.2, "PBEsol": -0.17, "LDA": -0.13}, {"member": "ZrO2", "note": "The bare film that its change counts from is only metastable, 0.24 J/m² over one that has left the phase, in r²SCAN+rVV10.", "r²SCAN+rVV10": -0.05, "r²SCAN": -0.06, "PBEsol": -0.02, "LDA": 0.0}, {"member": "Hf0.5Zr0.5O2", "note": "The bare film that its change counts from is only metastable, 0.21 J/m² over one that has left the phase, in r²SCAN+rVV10.", "r²SCAN+rVV10": -0.14, "r²SCAN": -0.15, "PBEsol": -0.11, "LDA": -0.07}], "agreement": {"margin": 0.05, "all methods": {"on_each_member's_sign": {"agree": 2, "disagree": 0, "too_close_to_tell": 1}, "on_each_pair's_order": {"agree": 2, "disagree": 0, "too_close_to_tell": 1}}, "r²SCAN against r²SCAN+rVV10": {"on_each_member's_sign": {"agree": 2, "disagree": 0, "too_close_to_tell": 1}, "on_each_pair's_order": {"agree": 2, "disagree": 0, "too_close_to_tell": 1}, "mean_difference": -0.01, "mean_absolute_difference_as_percent_of_the_mean_size": 7.9, "mean_absolute_difference_in_changes_between_members_as_percent_of_their_mean_size": 0.0}, "PBEsol against r²SCAN+rVV10": {"on_each_member's_sign": {"agree": 2, "disagree": 0, "too_close_to_tell": 1}, "on_each_pair's_order": {"agree": 2, "disagree": 0, "too_close_to_tell": 1}, "mean_difference": 0.0267, "mean_absolute_difference_as_percent_of_the_mean_size": 21.1, "mean_absolute_difference_in_changes_between_members_as_percent_of_their_mean_size": 7.1}, "LDA against r²SCAN+rVV10": {"on_each_member's_sign": {"agree": 2, "disagree": 0, "too_close_to_tell": 1}, "on_each_pair's_order": {"agree": 2, "disagree": 0, "too_close_to_tell": 1}, "mean_difference": 0.06, "mean_absolute_difference_as_percent_of_the_mean_size": 47.4, "mean_absolute_difference_in_changes_between_members_as_percent_of_their_mean_size": 14.3}}}, {"quantity": "the polar shift in the film's middle, as a percentage of the crystal's", "methods_and_checks": ["Single points, in VASP unless another code is named, on r²SCAN+rVV10 structures that the learned potential PET-MAD searched, at 0 K with static nuclei. One-shot HSE06 is HSE06's energy and levels on r²SCAN+rVV10's orbitals, without self-consistency. It hasn't been checked against measurements. A search with twice the effort, from another seed, found a lower form, by over 0.02 J/m², in 3 of 34 films with an ending or moved ions that keep their phase. The largest gain was 0.09 J/m², or 8% of their mean surface energy. The records give the forms so found, but a film with no such start may have missed as much. With hydrogen on the faces, the levels depend on which of several nearly tied arrangements is lowest. In 33 of our first 94 watered films with several forms, those within 0.1 eV of each other differed by over 0.5 eV in the vacuum's step, and by up to 1.9 eV, or 30% of an ionisation energy."], "members": [{"member": "HfO2", "note": "The bare film that its change counts from is only metastable, 0.27 J/m² over one that has left the phase, in r²SCAN+rVV10.", "r²SCAN+rVV10": 112.0}, {"member": "ZrO2", "note": "The bare film that its change counts from is only metastable, 0.24 J/m² over one that has left the phase, in r²SCAN+rVV10.", "r²SCAN+rVV10": 113.0}, {"member": "Hf0.5Zr0.5O2", "note": "The bare film that its change counts from is only metastable, 0.21 J/m² over one that has left the phase, in r²SCAN+rVV10.", "r²SCAN+rVV10": 115.0}]}]}